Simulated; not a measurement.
{"formula": "Li2B4O7", "space_group": "I4_1cd", "property": "relaxed structure and ground state", "method": {"name": "LAK", "program": "VASP 6.6.1", "in_general": "The crystal is relaxed with density functional theory in VASP, a plane-wave PAW code, using LAK, a meta-GGA functional, with spin. DFT starts from a learned potential's guess (PET-MAD or PET-OMat) where that lies near the starting structure, and from the starting structure too where the guess goes far. A few collinear magnetic orders are tried wherever a moment survives, and the relaxation keeps the starting symmetry unless such an order lowers it. All this is at 0 K, for perfectly ordered crystals, without zero-point energy, spin–orbit coupling, a Hubbard U or long-range dispersion forces. VASP gives the energies, forces and stresses, and our own optimiser moves the atoms and the cell, with the stress corrected for the finite cutoff."}, "structure": {"cell": {"a": 9.461, "c": 10.482}, "sites": [["Li", "16b", 0.158, 0.1726, 0], ["B", "16b", 0.0523, 0.1128, 0.7417], ["B", "16b", 0.0853, 0.3316, 0.6104], ["O", "8a", 0, 0, 0.1621], ["O", "16b", 0.0579, 0.3433, 0.0898], ["O", "16b", 0.0689, 0.1777, 0.3147], ["O", "16b", 0.1364, 0.2194, 0.6764]], "relaxed_in": "LAK", "starting_structure": "a measured one from the Crystallography Open Database", "before_relaxation": {"space_group": "I4_1cd", "cell": {"a": 9.479, "c": 10.29}, "sites": [["Li", "16b", 0.1497, 0.1651, 0], ["B", "16b", 0.0537, 0.1125, 0.7316], ["B", "16b", 0.0861, 0.3319, 0.5999], ["O", "8a", 0, 0, 0.1492], ["O", "16b", 0.0568, 0.3438, 0.0803], ["O", "16b", 0.0671, 0.1776, 0.3054], ["O", "16b", 0.1372, 0.2183, 0.6645]]}}, "values": {"volume_Å3_per_atom": 9.02, "density_g_per_cm3": 2.39, "formation_energy_eV_per_atom": -2.56, "band_gap_eV": 6.42, "least_direct_gap_eV": 6.49, "magnetic_order": "none"}, "measured": ["Measured at an unlisted temperature: a = 9.479 Å and c = 10.290 Å (Muradyan et al., Kristallografiya 34, 1400, 1989; COD 1511473). The relaxed volume is 1.5% larger. In the measured cell, the relaxed fractional coordinates put every atom within 0.14 Å of its measured place."], "notes_on_the_results": {"notes": ["Relaxed Li₂B₄O₇: space group I4_1cd, 52 atoms in the primitive cell, 9.02 Å³ per atom, 2.39 g/cm³", "Neighbours: Li has 7 O (4 at 1.96 to 2.10 and 3 at 2.79 to 2.90 Å) [1 more O at 3.24 Å]. B1 has 4 O at 1.44 to 1.52 Å. B2 has 3 O (1 at 1.36, 1 at 1.37 and 1 at 1.38 Å). O1 has 2 B at 1.44 Å (109° apart) and 2 Li at 2.79 Å. O2 has 2 B at 1.38 and 1.52 Å (120° apart) and 2 Li at 2.00 and 2.10 Å. O3 and O4 have 2 B at 1.36 to 1.51 Å (116 to 126° apart) and 1 Li at 1.96 to 2.05 Å. The shortest Li–B distance is 2.64 Å and Li–Li 3.07 Å.", "Formation energy: −2.560 eV per atom, from bcc Li (space group Im-3m), α-rhombohedral B (space group R-3m) and O₂ molecules.", "Magnetism: no moments survive from a start with parallel spins.", "Band gap (LAK): 6.42 eV, indirect, from the zone-boundary point k = (0, 0, 1) to Γ. The least direct gap is 6.49 eV, at Γ. Here k is in the reciprocal axes of the conventional cell."]}, "run_times": {"this_calculation": ["The learned potential PET-MAD, first guess at the structure, which DFT may not use (52 atoms): 11 s on 4 vCPUs (Intel Xeon).", "VASP, LAK single point (52 atoms, 16 k-points, spin-polarised, light settings): 10 min on 4 vCPUs (AMD EPYC).", "VASP, LAK single point (52 atoms, 75 k-points): 7.2 min on 16 vCPUs (Intel Xeon).", "The learned potential PET-OMat, finite-difference Hessian to precondition DFT's relaxation (52 atoms): 18 s on 4 vCPUs (AMD EPYC).", "VASP, LAK relaxation (52 atoms, 16 k-points, 5 steps): 19 min on 16 vCPUs (AMD EPYC).", "VASP, LAK single point with band energies (52 atoms, 3×3×3 k-mesh, bands at 49 k-points): 25 min on 16 vCPUs (Intel Xeon).", "Together these used 14 vCPU-hours."]}}